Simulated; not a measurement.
{"formula": "LiNb7O12", "space_group": "P2_1/c", "property": "refractive index and optical absorption", "method": {"name": "r²SCAN by independent particles, moved to HSE06's gap, without excitons, local fields, phonons or spin–orbit coupling", "program": "dft", "known_error": "We have no test on magnets, and in our tests on 54 other crystals with direct gaps over 1.2 eV, it missed the refractive index measured below the gap by 3% on average."}, "notes": ["The onsets share the error of HSE06's gap. We have no test on such magnets, and in our tests on 44 magnetic insulators of 3d metals HSE06 missed the measured gap by 0.7 eV on average.", "Coordinates of k are in the reciprocal axes of the conventional cell.", "The remaining notes are on the crystal's structure and ground state.", "r²SCAN can choose the wrong magnetic order, or give one to a crystal that really has none."], "caution": "Some of these results are doubtful; see the notes after them.", "values": {"refractive_index_at_long_wavelengths": 3.93, "electronic_permittivity": 15.4, "refractive_index_at_589_nm": 2.69, "refractive_index_at_589_nm_by_polarisation": {"at 6° from a": 2.13, "nearly perpendicular to the ab plane": 2.82, "along b": 3.09}, "birefringence_at_long_wavelengths": 0.797, "birefringence_at_589_nm": 0.965, "abbe_number": null, "onset_of_direct_absorption_at_1_per_μm_eV": 0.71, "onset_above_band_gap_eV": 0.07, "onset_of_direct_absorption_at_10_per_μm_eV": 0.8, "direct_absorption_at_589_nm_per_μm": 14, "efficiency_of_an_ideal_solar_cell_0.5_μm_thick_by_direct_absorption_percent": 20.3}, "structure": {"cell": {"a": 10.697, "b": 9.539, "c": 10.217, "beta": 104.02}, "sites": [["Li", "4e", 0.4177, 0.0734, 0.0306], ["Nb", "4e", 0.0026, 0.61, 0.6585], ["Nb", "4e", 0.1406, 0.6319, 0.9628], ["Nb", "4e", 0.1568, 0.1249, 0.6164], ["Nb", "4e", 0.2768, 0.1212, 0.4062], ["Nb", "4e", 0.2856, 0.6223, 0.2499], ["Nb", "4e", 0.4082, 0.6246, 0.0394], ["Nb", "4e", 0.4261, 0.1225, 0.6917], ["O", "2a", 0, 0, 0], ["O", "2c", 0, 0, 0.5], ["O", "4e", 0.0071, 0.2295, 0.6767], ["O", "4e", 0.1309, 0.748, 0.128], ["O", "4e", 0.1374, 0.507, 0.7838], ["O", "4e", 0.1414, 0.0092, 0.7881], ["O", "4e", 0.141, 0.2494, 0.9467], ["O", "4e", 0.2768, 0.7531, 0.4138], ["O", "4e", 0.2901, 0.2518, 0.2346], ["O", "4e", 0.4237, 0.0016, 0.8578], ["O", "4e", 0.4201, 0.7487, 0.203], ["O", "4e", 0.4327, 0.2341, 0.5159], ["O", "4e", 0.4298, 0.5021, 0.8665]], "relaxed_in": "r²SCAN", "starting_structure": "a calculated one from the Materials Project"}, "ground_state": {"method": "r²SCAN", "program": "dft", "energy_above_hull_meV_per_atom": 63, "magnetic_order": "antiferromagnetic"}, "notes_on_the_results": {"notes": ["Every transition is moved up by 0.46 eV, which makes the least direct gap 0.71 eV, as in HSE06. The band gap in HSE06 is 0.64 eV, and without phonons nothing is absorbed between the two.", "The transition across r²SCAN's least direct gap, at a point near k = (0.33, 0.1, −0.27), is weak: its Kane energy 2|p|²/m is 0.05 eV, as a mean over polarisations. The first transition at that point whose mean Kane energy is 1 eV or more lies 2.11 eV higher. But absorption is strong just above that gap, so the transition across the least direct gap doesn't describe the edge.", "The polarisations' onsets lie close together: their spread, from where one reaches 1 per μm to where all do, is 0.02 eV.", "Up to 8 eV, the mean ε₂, smoothed by 0.1 eV, has peaks of 20 at 1.0 eV, 5.8 at 1.9 eV, 9.4 at 2.9 eV and 7.6 at 5.1 eV.", "Light of 589 nm lies above the direct gap, so the index there is the real part of a complex one, which we haven't tested and which can change fast with the wavelength. The mean index rises by 0.4927 from 656 to 486 nm, for an Abbe number of 3.4, which doesn't count, since the crystal absorbs at or near those wavelengths.", "Sunlight (AM1.5G) offers 61.1 mA/cm² above the band gap of 0.64 eV, of which a film 500 nm thick on a mirror, with no reflection at its front, absorbs 60.1 by direct transitions. With only the radiative loss of a perfect absorber with that gap, a film's efficiency would be 20.3%. That is as uncertain as the absorption near the edge.", "The shift exceeds the gap that it corrects, so the strength of the absorption near the edge is uncertain. Where that absorption is strong, the index is uncertain too, even at long wavelengths. In a magnet one shift for all transitions is crude, and those within an ion's own shell, which colour many such crystals, are missing.", "HSE06 can hold up moments and open a false gap in a compound of a 4d or 5d metal that is really a metal, as many ruthenates and molybdates are.", "The remaining notes are on the crystal's structure and ground state.", "Against the structure on which the magnetic orders were first compared, the lowest one's relaxation shifts atoms by up to 0.08 Å.", "In r²SCAN, a gap as narrow as this crystal's is often half the real one, or less."]}, "run_times": {"this_property": ["HSE06 single point with band energies (80 atoms, 6 k-points, bands at 3 k-points, spin-polarised): 6.3 min on 32 vCPUs (AMD EPYC).", "PBEsol+U single point (80 atoms, 4 k-points, spin-polarised): 88 s on 4 vCPUs (AMD EPYC).", "HSE06 single point (80 atoms, 6 k-points, spin-polarised): 37 min on 32 vCPUs (AMD EPYC).", "r²SCAN single point with independent-particle optics (80 atoms, 36 k-points, 695 bands, k·p interpolation between the k-points, spin-polarised): 17 min on 16 vCPUs (Intel Xeon).", "r²SCAN single point with independent-particle optics (80 atoms, 36 k-points, 1 k-point for the optics, 230 empty bands, spin-polarised): 10 min on 16 vCPUs (AMD EPYC).", "Together these used 30 vCPU-hours."]}}